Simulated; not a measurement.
{"formula": "Nb2RuPdSn2", "space_group": "I-42d", "property": "spin–orbit splittings at the band edges", "method": {"name": "r²SCAN with spin–orbit coupling", "program": "dft", "known_error": "In our tests on 11 semiconductors with no atom heavier than tellurium, r²SCAN's split-off energies were typically 5% under the measured ones (in Carrier and Wei, arXiv:cond-mat/0403409), while its gaps are usually too narrow, and its spin splittings have had only one test against measurement (Sakano et al., arXiv:1205.3005)."}, "notes": ["The bands, and so the gap, were made self-consistent with spin–orbit coupling, with no atom moved.", "Coordinates of k are in the reciprocal axes of the conventional cell.", "The remaining notes are on the crystal's structure and ground state.", "In an intermetallic compound, boride, carbide or silicide of a transition metal, the gap in r²SCAN can be too wide as well as too narrow."], "values": {"r²SCAN_gap_without_the_coupling_eV": 0.78, "r²SCAN_gap_with_the_coupling_eV": 0.73, "valence_top_at": "near k = (0.46, 0.46, 0.61)", "conduction_bottom_at": "near k = (0.03, 0, 0.99)", "valence_spin_splitting_meV": 26, "conduction_spin_splitting_meV": 15}, "structure": {"cell": {"a": 6.203, "c": 12.373}, "sites": [["Nb", "8d", 0.2377, 0.25, 0.125], ["Ru", "4a", 0, 0, 0], ["Pd", "4b", 0, 0, 0.5], ["Sn", "8d", 0.7477, 0.25, 0.125]], "relaxed_in": "r²SCAN", "starting_structure": "a calculated one from the Open Quantum Materials Database"}, "ground_state": {"method": "r²SCAN", "program": "dft", "energy_above_hull_meV_per_atom": 2, "magnetic_order": "none"}, "notes_on_the_results": {"notes": ["Without the coupling, neither edge is a threefold level that lies clear of the other bands, so no split-off energy is given.", "Spins at the valence edge: the band's two branches lie 26 meV apart. The edge is a valley away from the k-points at which time reversal makes them meet, so it has no linear coefficient. Of such points the band comes nearest to the edge at the zone-boundary point k = (0.5, 0.5, 0), 11 meV lower, near which its branches part by 2αk, with α of 0.07 eV Å across [1 −1 0] and next to nothing along it.", "Spins at the conduction edge: the band's two branches lie 15 meV apart. The edge lies 0.032 Å⁻¹ from the zone-boundary point k = (0, 0, 1), where time reversal makes them meet, and 4.1 meV lower than the band there. At that point the level is fourfold, or nearly, so no one linear coefficient describes it. In the directions that were tried, a step of 0.004 Å⁻¹ parts the two levels nearest the gap as an α of up to 0.15 eV Å would, which doesn't count."]}, "run_times": {"this_property": ["r²SCAN+SOC single point with band energies (12 atoms, 75 k-points, with a search for the band edges over many further k-points): 48 s on 16 vCPUs (AMD EPYC)."]}}